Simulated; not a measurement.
{"formula": "Pd8AlSb2", "space_group": "Immm", "property": "plasma frequency and Fermi velocity", "method": {"name": "r²SCAN", "program": "The DFT code and BoltzTraP2 26.3.1", "known_error": "In our tests on 28 metals, its plasma frequencies missed the measured ones by 13% in the median and were mostly too high, most of all in the magnets Fe and FeSn, at 1.7 and 2.6 times the measured."}, "notes": ["BoltzTraP2 interpolated the bands from 1319 irreducible k-points. The sums over the Fermi surface are at 300 K, without spin–orbit coupling. The plasma frequency is Drude's, unscreened. All electrons are taken to have one mean free path λ, which isn't calculated. Correlations that make electrons heavier are left out."], "structure": {"cell": {"a": 4.076, "b": 7.46, "c": 11.824}, "sites": [["Pd", "4g", 0, 0.3, 0], ["Pd", "4i", 0, 0, 0.1337], ["Pd", "8l", 0, 0.2363, 0.3387], ["Al", "2b", 0, 0.5, 0.5], ["Sb", "4j", 0.5, 0, 0.3161]], "relaxed_in": "r²SCAN", "starting_structure": "a calculated one from the Alexandria database"}, "values": {"plasma_frequency_eV": 4.52, "rms_fermi_velocity_1e5_m_per_s": 6.54, "resistivity_times_mean_free_path_1e-16_ohm_m2": 16.5, "lowest_plasma_frequency_eV": 3.84, "highest_plasma_frequency_eV": 5.14, "resistivity_times_mean_free_path_along_best_axis_1e-16_ohm_m2": 13.1, "resistivity_times_mean_free_path_along_worst_axis_1e-16_ohm_m2": 22.6}, "ground_state": {"method": "r²SCAN", "program": "dft", "energy_above_hull_meV_per_atom": 33, "magnetic_order": "none"}, "notes_on_the_results": {"notes": ["The plasma frequency is 5.14 eV along b, 4.47 along c and 3.84 along a, with a root mean square of 4.52. On their own k-mesh, these sums have 0.30 states per eV and atom at the Fermi level.", "The resistivity times λ is 13.1 × 10⁻¹⁶ Ω m² along b, 16.4 along c and 22.6 along a, with a harmonic mean of 16.5."]}, "run_times": {"this_property": ["r²SCAN single point with band energies, 8 runs (11 atoms, 288 k-points): from 10 s (bands at 77 k-points) to 40 s (bands at 660 k-points) on 16 vCPUs (AMD EPYC), summing to 3.4 min.", "BoltzTraP2, band interpolation and Boltzmann transport, 4 runs (11 atoms, 5 bands): from 4 s (77 irreducible k-points) to 12 s (1,319 irreducible k-points) on 4 vCPUs (AMD EPYC), summing to 27 s.", "Together these used 55 vCPU-minutes."]}}